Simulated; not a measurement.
{"formula": "Ba3NbO6", "space_group": "P1", "property": "surface energy and band edges", "of": {"face": "(0 0 1)", "terminations": ["O, with Ba at 0.95 Å beneath it as cut", "Ba, with O at 0.22 Å beneath it as cut"]}, "method": {"name": "r²SCAN on a slab", "program": "dft"}, "notes": ["Those differ slightly, which adds to the error of any difference between the runs, and can by itself fail a check.", "The cut breaks 12.2 Ba–O (2.59 to 2.80 Å) and 3.1 Nb–O (2.15 Å) bonds per nm², for the two new faces together.", "The slab's two sides differ, so its energy and stress are their means, and any pair of numbers is in the order of the terminations.", "The slab is bare and stoichiometric. A learned potential (PET-OMat) chose its cut.", "The remaining notes are on the crystal's structure and ground state.", "Where the moments lie on non-metals, the gap in r²SCAN can be far narrower than a hybrid functional's.", "r²SCAN can choose the wrong magnetic order, or give one to a crystal that really has none."], "caution": "Some of these results are doubtful; see the notes after them.", "structure": {"cell": {"a": 6.105, "b": 6.125, "c": 6.422, "alpha": 61.35, "beta": 61.5, "gamma": 61.22}, "sites": [["Ba", "1a", 0, 0, 0], ["Ba", "1a", 0.2155, 0.2688, 0.2811], ["Ba", "1a", 0.4578, 0.5027, 0.5597], ["Nb", "1a", 0.7297, 0.7628, 0.754], ["O", "1a", 0.4335, 0.9141, 0.6162], ["O", "1a", 0.4518, 0.6162, 0.1041], ["O", "1a", 0.5121, 0.0171, 0.9593], ["O", "1a", 0.8624, 0.4571, 0.6536], ["O", "1a", 0.9048, -0.0029, 0.4729], ["O", "1a", 0.9976, 0.594, 0.9234]], "relaxed_in": "r²SCAN", "starting_structure": "a calculated one from the Alexandria database", "slab": {"atoms": 30, "thickness_A": 16.0, "surface_cell": {"a": 6.11, "b": 6.12, "gamma": 61.2}}}, "values": {"mean_surface_energy_J_per_m2": null, "ionisation_energy_eV": null, "electron_affinity_eV": null}, "ground_state": {"method": "r²SCAN", "program": "dft", "energy_above_hull_meV_per_atom": 93, "magnetic_order": "ferromagnetic", "kind_of_order_is_decided_in_this_method": false}, "notes_on_the_results": {"notes": ["As cut, the slab has an electric field inside, from a polar cut or from charge that passes between its sides, and it wasn't relaxed. Another termination of this face needn't have one. Such a field tilts a slab's levels, and makes its energy depend on its thickness. So its figures are unreliable, and none is given as a value.", "The remaining notes are on the crystal's structure and ground state.", "The magnetic order is undecided, since the lowest states are too close to rank with confidence.", "The gap depends on the order: in r²SCAN and on the same k-points, another state, with opposed spins and no net moment, has a gap that is 0.05 eV wider."], "on_the_method": {"known_error": "None applies, since it gives no value."}}, "run_times": {"this_property": ["The learned potential PET-OMat, first guess at the structure, which DFT may not use (10 atoms): 11 s on 4 vCPUs (AMD EPYC).", "The learned potential PET-OMat, screening and relaxations of candidate slabs, 6 runs (at most 96 atoms): from 81 s (1 face) to 4.4 min (12 faces) on 16 vCPUs, summing to 13 min.", "r²SCAN single point, 35 runs (spin-polarised): from 9 s (20 atoms, 40 k-points) to 19 min (80 atoms, 54 k-points, cell with vacuum) on 16 vCPUs, summing to 2.4 h.", "r²SCAN single point, 3 runs (spin-polarised, cell with vacuum): from 13 min (100 atoms, 45 k-points) to 19 min (120 atoms, 35 k-points) on 32 vCPUs (AMD EPYC), summing to 47 min.", "r²SCAN single point, 3 runs (10 atoms, 80 k-points, spin-polarised): 24 to 27 s each on 4 vCPUs (AMD EPYC), summing to 75 s.", "r²SCAN relaxation in a fixed cell, 7 runs (spin-polarised, cell with vacuum): from 65 s (40 atoms, 6 k-points, 8 steps) to 21 min (100 atoms, 8 k-points, 25 steps) on 16 vCPUs (AMD EPYC), summing to 59 min.", "r²SCAN single point, 2 runs (spin-polarised): 4 s (20 atoms, 120 k-points) and 6 s (10 atoms, 1,323 k-points) on one H100 GPU.", "r²SCAN single point with band energies, 3 runs (spin-polarised, cell with vacuum): from 10 min (120 atoms, 12 k-points, bands at 17 k-points) to 12 min (60 atoms, 63 k-points, bands at 20 k-points) on 16 vCPUs (AMD EPYC), summing to 34 min.", "r²SCAN single point with band energies (10 atoms, 48 k-points, bands at 1 k-point, spin-polarised): 22 s on 4 vCPUs (AMD EPYC).", "HSE06 single point with band energies (10 atoms, 48 k-points, bands at 7 k-points, spin-polarised): 3.0 min on 16 vCPUs (AMD EPYC).", "HSE06 single point (40 atoms, 12 k-points, spin-polarised, cell with vacuum): 5.9 min on 16 vCPUs (AMD EPYC).", "r²SCAN single point, 2 runs (40 atoms, spin-polarised, cell with vacuum): 2.9 min (16 k-points) and 14 min (81 k-points) on 16 vCPUs (AMD EPYC).", "Together these used 99 vCPU-hours and 10 s of an H100.", "These runs were for 10 cuts of its faces together."]}}